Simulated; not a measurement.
{"title": "The residual resistivity of CoSi2 (fluorite) with C on sites of Si, 5.8 for each 100 of all its sites, which is 9% of its Si sites", "composition, at.%": {"Co": 33.3, "Si": 60.9, "C": 5.8}, "the perfect crystal": "CoSi2 (fluorite), Fm-3m (225)", "series": ["The residual resistivity of CoSi2 (fluorite) with C on sites of Si", "The residual resistivity of CoSi2 (fluorite) with defects, about 6 for each 100 of all the crystal's sites", "The residual resistivity of silicides with C on sites of Si, about 6 for each 100 of all the crystal's sites"], "method": "The Kubo–Greenwood formula, summed by our own script on the levels and velocities of plane-wave PAW DFT in VASP 6.6.1, in r²SCAN, PBEsol and LDA, all on structures that PBEsol relaxed at 520 eV on 2×2×2 k-points. Each method has one self-consistent run on each cell, on 8 other inequivalent k-points, at 400 eV, with a Gaussian smearing of 0.1 eV and the PBE PAW datasets C, Si and Co. These cells have no spin, since PBEsol, begun with parallel moments, had kept none over 0.15 μB by the end of its relaxation, though its iterations can lose weak ones. A periodic cell conducts perfectly by itself, so each one's conductivity, as a mean over directions, was summed with an added scattering rate η of 0.1 to 0.5 eV (a Lorentzian's half width), and fitted to 1/(ρ + aη) + cη. The result is the cells' mean ρ, and the extrapolation is our own. The atoms are at rest, so it leaves out phonons, as well as grain boundaries, surfaces, spin–orbit coupling and localisation beyond the cell.", "structures found by": "Three supercells of different shapes each had 69 Co and 138 Si sites. In each, 12 random Si atoms were replaced by C. Each cell was shaken and relaxed on the learned potential PET-MAD, and PBEsol then relaxed its atoms and its cell. The disorder is frozen in, and wasn't annealed. We didn't calculate whether the crystal would hold so much, or would hold it in this form, so a real film may instead have other defects, clusters or a second phase.", "our tests": "We compared about 680 of our results with about 3 defects for each 100 sites, in PBEsol, with the dilute limit by another method and program, which they needn't match exactly. In hosts with ample carriers, about 530 defects with no spin gave a median of 0.99 times that limit, with four fifths between 0.78 and 1.22 times, and all between 0.3 and 2.5. Another 70 weak scatterers, whose limit is under 5 µΩ·cm, gave 0.8 to 2.3 times, and 34 that were run with spin 0.2 to 1.9. In semimetals and other hosts with few carriers, 46 gave 0.1 to 3.3 times. That leaves out the cases that we call unresolved and ten whose guests lay in another place, and no larger amount was compared. The functionals share these errors, so their spread is no bound on them.", "lab check": "This method narrowly passed its lab check on crystals. r²SCAN (or PBEsol, for three with moments) was off by a factor of 1.32 on average, where our limit for passing is 1.35, against the measured residual resistivities of 21 crystals with 2 to 26% of vacancies or solutes. It gave 0.6 to 1.3 times the measured value, but 3.5 times for one nitride whose perfect crystal is unstable. It put in the right order all ten pairs that differ only in amount, and whose measured values differ by over 20%. None had interstitials or exchanged atoms, and none was of NiAl, TiN, Ru, Mo, Rh or Ir.", "doubts": ["Some of these results are doubtful; see the notes after them."], "results": {"r²SCAN": {"the residual resistivity, in µΩ·cm": 194, "the same from each cell alone, µΩ·cm": [159, 191, 232], "the same from η of 0.2 to 0.6 eV, µΩ·cm": 197, "the same for the perfect crystal, which should give zero, µΩ·cm": 0.3, "states at the Fermi level, per eV and atom": 0.26, "the perfect crystal's states there": 0.31}, "PBEsol": {"the residual resistivity, in µΩ·cm": 182, "the same from each cell alone, µΩ·cm": [153, 184, 211], "the same from η of 0.2 to 0.6 eV, µΩ·cm": 186, "the same for the perfect crystal, which should give zero, µΩ·cm": 0.4, "states at the Fermi level, per eV and atom": 0.29, "the perfect crystal's states there": 0.34}, "LDA": {"the residual resistivity, in µΩ·cm": 180, "the same from each cell alone, µΩ·cm": [151, 182, 206], "the same from η of 0.2 to 0.6 eV, µΩ·cm": 184, "the same for the perfect crystal, which should give zero, µΩ·cm": 0.4, "states at the Fermi level, per eV and atom": 0.29, "the perfect crystal's states there": 0.34}}, "the methods' range, as % of their mean": 8, "the resistivity over the number of defects for each 100 of all the sites, µΩ·cm": {"r²SCAN": 33, "PBEsol": 31, "LDA": 31}, "each element's rough share of the states at the Fermi level within the atoms' spheres, in r²SCAN, %": {"Co": 80, "Si": 18, "C": 3}, "the relaxed cells, in PBEsol": {"density, g/cm³": 5.16, "the perfect crystal's density, g/cm³": 5.09, "swelling over the perfect crystal with as many sites, % by volume (unsure by 0.5 points or more)": -3.8, "the largest principal strain of any cell against the perfect crystal, at equal volumes, % (unsure by up to 2 points)": 1.7, "rms move of the atoms from their sites, Å": 0.31, "shortest and typical distance from an atom of the first element to the nearest of the second, Å": {"C–C": [2.85, 3.39], "C–Co": [1.82, 1.95], "C–Si": [1.91, 2.15], "Co–Co": [2.46, 3.43], "Co–Si": [2.17, 2.24], "Si–Si": [2.37, 2.53]}}, "the first cell": {"vectors, Å": [[5.326, -7.836, 7.85], [-10.57, -7.902, -2.737], [7.803, -7.911, -10.418]], "atoms, Å": [["C", 1.08, -20.09, -1.81], ["C", -1.5, -12.27, -8.92], ["C", -1.57, -9.66, -7.02], ["C", 1.38, -4.29, -3.64], ["C", -1.68, -17.45, 1.06], ["C", -3.51, -7.12, -4.4], ["C", -0.83, -12.14, 1.73], ["C", 0.9, -9.53, 1.02], ["C", -3.88, -3.51, -1.1], ["C", 1.48, -11.48, 3.76], ["C", 0.99, -3.55, 0.83], ["C", 1.78, -5.7, 3.45], ["Si", 1.36, -14.39, -9.27], ["Si", 3.97, -11.85, -6.52], ["Si", 4.0, -11.83, -9.14], ["Si", 6.64, -9.25, -6.56], ["Si", 6.6, -9.2, -9.16], ["Si", -1.34, -14.43, -9.21], ["Si", 1.25, -17.05, -6.61], ["Si", 3.9, -14.53, -3.93], ["Si", 3.96, -14.49, -6.5], ["Si", 6.61, -11.91, -3.91], ["Si", 6.63, -11.87, -6.53], ["Si", -1.38, -17.06, -6.6], ["Si", -1.34, -17.03, -9.27], ["Si", 1.27, -14.43, -6.59], ["Si", 3.87, -17.18, -3.86], ["Si", 6.43, -14.59, -1.19], ["Si", 6.56, -14.52, -3.94], ["Si", 9.15, -11.84, -1.19], ["Si", 9.19, -11.86, -3.86], ["Si", 1.24, -17.14, -3.91], ["Si", 6.35, -17.2, -1.21], ["Si", 3.92, -6.55, -6.55], ["Si", 9.1, -14.5, -1.27], ["Si", 1.2, -19.72, -3.96], ["Si", 3.78, -17.19, -1.13], ["Si", 1.47, -9.19, -6.52], ["Si", -1.33, -14.47, -6.59], ["Si", 1.24, -11.78, -3.98], ["Si", 1.26, -11.81, -6.55], ["Si", 3.93, -9.21, -3.88], ["Si", 3.99, -9.2, -6.5], ["Si", -4.04, -14.43, -6.68], ["Si", -4.02, -14.45, -9.27], ["Si", -1.51, -11.77, -6.86], ["Si", 1.32, -14.49, -3.93], ["Si", 3.85, -11.84, -1.3], ["Si", 3.92, -11.83, -3.88], ["Si", 6.59, -9.15, -1.25], ["Si", 6.58, -9.19, -3.86], ["Si", -1.39, -14.44, -3.97], ["Si", 1.08, -16.98, -1.28], ["Si", 4.04, -14.22, 1.43], ["Si", 3.9, -14.49, -1.22], ["Si", 6.36, -11.84, 1.25], ["Si", 6.49, -11.81, -1.31], ["Si", -1.53, -17.22, -1.13], ["Si", -1.34, -17.14, -3.88], ["Si", 1.26, -14.42, -1.3], ["Si", 1.18, -6.58, -6.42], ["Si", -6.73, -11.78, -6.66], ["Si", 8.84, -11.83, 1.42], ["Si", -3.73, -9.48, -6.84], ["Si", -4.09, -11.87, -6.6], ["Si", -1.24, -9.19, -3.88], ["Si", 1.27, -6.47, -3.84], ["Si", -1.31, -11.82, -4.09], ["Si", 1.12, -9.28, -1.19], ["Si", 1.26, -9.15, -3.94], ["Si", 3.95, -6.55, -1.23], ["Si", 3.99, -6.5, -3.95], ["Si", -4.02, -11.75, -4.08], ["Si", -1.31, -14.46, -1.16], ["Si", 1.22, -11.86, 1.44], ["Si", 1.23, -11.87, -1.25], ["Si", 4.01, -9.02, 1.32], ["Si", 3.8, -9.13, -1.27], ["Si", -3.96, -14.38, -1.41], ["Si", -3.92, -14.47, -4.01], ["Si", -1.37, -11.8, -1.54], ["Si", 1.44, -14.7, 1.48], ["Si", 3.51, -11.57, 3.84], ["Si", 3.79, -11.65, 1.31], ["Si", 6.48, -8.95, 3.89], ["Si", 6.49, -9.16, 1.38], ["Si", -1.03, -14.23, 1.45], ["Si", -6.56, -9.17, -3.95], ["Si", -3.87, -9.13, -4.21], ["Si", -1.3, -6.39, -1.3], ["Si", -1.68, -6.61, -3.92], ["Si", 1.33, -3.9, -1.39], ["Si", -3.86, -11.8, -1.38], ["Si", -1.3, -9.09, 1.21], ["Si", -1.38, -9.25, -1.33], ["Si", 1.31, -6.39, 1.69], ["Si", 1.34, -6.63, -1.2], ["Si", -6.41, -11.64, -1.53], ["Si", -6.57, -11.75, -4.09], ["Si", -3.91, -9.07, -1.47], ["Si", 1.28, -9.32, 4.14], ["Si", 3.5, -6.44, 3.96], ["Si", 3.77, -6.38, 1.27], ["Si", -4.05, -11.74, 1.15], ["Si", -1.36, -14.5, 3.84], ["Si", 4.13, -9.2, 6.46], ["Si", 3.91, -9.09, 3.87], ["Si", -3.94, -14.42, 3.63], ["Si", -3.74, -14.32, 1.13], ["Si", -1.21, -11.91, 3.82], ["Si", -9.17, -9.22, -4.18], ["Si", -6.48, -6.47, -1.48], ["Si", -6.5, -9.05, -1.48], ["Si", 3.9, -14.35, -9.25], ["Si", -3.84, -6.55, -1.4], ["Si", 6.54, -11.79, -9.12], ["Si", -1.3, -3.93, -1.44], ["Si", -9.16, -9.04, -1.45], ["Si", -3.86, -9.17, 1.22], ["Si", 6.63, -14.62, -6.55], ["Si", -1.16, -6.59, 1.33], ["Si", 9.18, -11.78, -6.43], ["Si", 1.26, -17.02, -9.21], ["Si", -3.98, -11.81, 3.67], ["Si", 6.5, -17.25, -3.89], ["Si", -1.21, -9.38, 3.84], ["Si", 9.13, -14.55, -3.79], ["Si", 1.21, -19.74, -6.64], ["Si", -6.64, -11.69, 1.06], ["Si", 3.9, -17.12, -6.65], ["Si", 6.27, -19.73, -3.88], ["Si", 3.96, -9.2, -9.1], ["Si", 9.07, -17.18, -3.79], ["Si", 1.34, -22.31, -4.03], ["Si", 11.74, -14.45, -3.92], ["Si", 3.83, -19.75, -4.14], ["Si", -1.45, -14.43, -11.84], ["Si", 1.45, -11.85, -9.23], ["Co", 0.0, -15.66, -10.57], ["Co", 2.78, -12.84, -10.82], ["Co", 5.28, -10.53, -10.5], ["Co", -0.07, -18.38, -7.92], ["Co", 2.63, -15.72, -7.92], ["Co", 5.29, -13.21, -7.83], ["Co", 8.06, -10.58, -7.97], ["Co", 2.56, -18.41, -5.33], ["Co", 5.27, -15.97, -5.25], ["Co", 7.98, -13.3, -5.29], ["Co", 4.77, -18.88, -2.24], ["Co", 7.69, -15.93, -2.51], ["Co", 10.49, -13.14, -2.51], ["Co", -2.64, -12.94, -10.35], ["Co", -2.7, -15.74, -7.95], ["Co", -0.02, -13.03, -8.0], ["Co", 2.65, -10.53, -7.86], ["Co", 5.29, -7.88, -7.84], ["Co", -0.05, -15.79, -5.22], ["Co", 2.58, -13.13, -5.23], ["Co", 5.3, -10.54, -5.2], ["Co", -0.02, -18.6, -2.34], ["Co", 2.58, -15.84, -2.49], ["Co", 5.21, -13.22, -2.58], ["Co", 7.91, -10.51, -2.54], ["Co", 5.04, -15.96, 0.38], ["Co", 7.73, -13.18, 0.03], ["Co", -5.3, -12.88, -8.17], ["Co", -3.13, -11.21, -8.59], ["Co", -2.68, -13.07, -5.38], ["Co", -0.3, -10.24, -5.6], ["Co", 2.62, -7.82, -5.18], ["Co", -2.61, -15.78, -2.52], ["Co", -0.04, -13.16, -2.66], ["Co", 2.47, -10.48, -2.57], ["Co", 5.23, -7.83, -2.56], ["Co", -0.33, -16.14, 0.49], ["Co", 2.52, -13.18, 0.14], ["Co", 5.17, -10.43, 0.01], ["Co", 5.14, -12.82, 2.93], ["Co", 7.4, -10.74, 2.93], ["Co", -5.44, -10.25, -5.56], ["Co", -2.16, -8.37, -5.75], ["Co", -5.24, -13.09, -2.73], ["Co", -2.67, -10.46, -2.79], ["Co", -0.11, -7.8, -2.59], ["Co", 2.66, -5.26, -2.55], ["Co", -2.17, -12.7, 0.35], ["Co", -0.37, -10.83, 0.22], ["Co", 2.17, -8.13, 0.45], ["Co", -2.35, -15.93, 2.22], ["Co", 0.48, -13.24, 3.08], ["Co", 2.28, -10.1, 2.31], ["Co", 5.16, -7.55, 2.68], ["Co", 5.43, -10.75, 4.8], ["Co", -8.01, -10.52, -2.69], ["Co", -5.05, -7.68, -2.91], ["Co", -3.28, -4.64, -2.5], ["Co", -5.21, -10.38, -0.17], ["Co", -2.55, -7.79, -0.05], ["Co", 0.13, -5.12, 0.07], ["Co", -5.38, -13.15, 2.29], ["Co", -2.3, -10.8, 2.22], ["Co", 0.33, -8.26, 2.41], ["Co", 2.19, -4.36, 1.93], ["Co", -2.67, -13.12, 4.99], ["Co", 0.14, -10.86, 5.31], ["Co", 2.62, -8.02, 5.35], ["Co", -5.16, -15.72, 4.98]]}, "notes_on_the_results": {"doubts": ["In the relaxation up to 20 of a cell's atoms on sites moved by over 0.6 Å, so many of its defects may have changed their form, and the name says only how they began.", "A relaxation stopped early, with forces of up to 0.15 eV/Å and pressures of up to 0.4 GPa."]}, "run_times": ["relaxations with the learned potential PET-MAD, and not DFT, 4 runs (207 atoms): 48 to 211 s each on 4 vCPUs (AMD EPYC).", "PBEsol test for moments, in VASP, 4 runs (207 atoms): 1,209 to 2,095 s each on 32 vCPUs (AMD EPYC, Intel Xeon).", "PBEsol relaxation, in VASP, 10 runs (207 atoms): 954 to 8,775 s each on 32 vCPUs (AMD EPYC, Intel Xeon).", "r²SCAN single point with optical matrix elements, in VASP, 6 runs (207 atoms): 1,421 to 2,989 s each on 32 vCPUs (AMD EPYC, Intel Xeon).", "PBEsol single point with optical matrix elements, in VASP, 6 runs (207 atoms): 939 to 3,941 s each on 32 vCPUs (AMD EPYC, Intel Xeon).", "LDA single point with optical matrix elements, in VASP, 6 runs (207 atoms): 1,078 to 2,462 s each on 32 vCPUs (AMD EPYC, Intel Xeon)."]}